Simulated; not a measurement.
{"formula": "InSn2", "space_group": "C2/m", "property": "Mössbauer parameters", "of": {"nucleus": "119Sn"}, "method": {"name": "r²SCAN", "program": "dft", "known_error": "In our tests its isomer shifts missed 27 measured ones by 0.12 mm/s on average, and its splittings were typically a quarter off, and too large for tin(II)."}, "notes": ["The parameters are for atoms at rest. Velocities are for the γ ray of 23.87 keV. The splitting has the sign of eQVzz, for the excited level's tabulated quadrupole moment Q of −132 mb (Stone, IAEA, INDC(NDS)-0833, 2021).", "The isomer shift is against CaSnO₃ or SnO₂, from the density at the nucleus by a straight line that is fitted to the measured shifts of 27 sites. How well it ranks similar crystals hasn't been tested.", "Spin–orbit coupling is left out, which can move the gradients at and beside In and Sn. In our tests it moved some heavy elements' by next to nothing, and Bi's in Bi₂Se₃ by over half.", "Where the asymmetry is near 1, the signs and Vzz's axis say little.", "The remaining notes are on the crystal's structure and ground state.", "r²SCAN puts grey tin, the reference for Sn, about 0.1 eV per atom too far below white tin, the metal (against the real difference in Mehl et al., arXiv:2010.07168). So a metal's formation energy can be about 0.1 eV too high for each Sn atom, as our fit to measured intermetallics also finds, with a wide scatter. That changes its energy above the hull only where elemental Sn is a competing phase."], "structure": {"cell": {"a": 5.582, "b": 3.497, "c": 8.403, "beta": 99.79}, "sites": [["In", "2a", 0, 0, 0], ["Sn", "4i", 0.2979, 0, 0.6672]], "relaxed_in": "r²SCAN", "starting_structure": "a calculated one from the Alexandria database"}, "values": {"sites": {"Sn": {"isomer_shift_mm_per_s": 2.9, "quadrupole_splitting_mm_per_s": 0.23, "Vzz_1e21_V_per_m2": -2.48, "asymmetry": 0.94, "Vzz_axis": "at 53° to its shortest bond (to Sn)"}}}, "ground_state": {"method": "r²SCAN", "program": "dft", "energy_above_hull_meV_per_atom": 158, "magnetic_order": "none"}, "notes_on_the_results": {"notes": ["At Sn, a coarser mesh of k-points changes the quadrupole splitting by 0.01 mm/s.", "By Löwdin's projections, Sn's valence shell holds 1.66 s and 2.27 p electrons, of which the p orbital along the axis of Vzz holds 0.77 electrons, and the two across it 0.75 each on average. These counts move charge from anions to cations, so they compare only between sites with like neighbours, and to about 0.03 electron. In our tests an imbalance of under 0.2 electron followed the gradient poorly. In a few test crystals an s electron was worth about +3.6 mm/s of shift, and a p electron −0.4."]}, "run_times": {"this_property": ["r²SCAN single point with electric field gradients, 2 runs (3 atoms): 16 s (5,000 k-points) and 20 s (12,716 k-points) on 16 vCPUs (AMD EPYC).", "r²SCAN single point (3 atoms, 2,592 k-points): 36 s on 4 vCPUs (AMD EPYC).", "Together these used 12 vCPU-minutes."]}}